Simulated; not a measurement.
{"material": "amorphous SiO₂/largely crystalline HfO₂ with an oxide layer of Hg, at 10.9×10¹⁴ cations/cm²", "family": "thinner and thicker dipole layers between amorphous silica and largely crystalline hafnia", "design": {"dopant": "Hg", "codopant": null, "share": 50, "cations": 12}, "added_cations_1e14_per_cm2": {"Hg": 10.88}, "method": "Learned potentials made this structure. NEP89 quenched the two films, and PET-MAD relaxed them, and then, with every mass set to 25 u, melted the middle of the stack at 5000 K, held it at 3200 K for 4.5 ps, cooled it to 1400 K in 9 ps and then to 100 K, and relaxed it. r²SCAN at 500 eV (PAW, Γ point, dipole correction) then relaxed it for up to 12 steps, towards 0.12 eV/Å. Atoms tagged 0 stayed where the potentials put them, and those tagged 2 moved as one body. The undoped stacks' and crystalline oxides' values were calculated beforehand in the DFT code, with the same PAW files. A threshold shift is the vacuum step of a blank, which is the same stack with a layer of HfO₂, less this stack's. The blank's layer has as many cations as this one. What HSE06 adds to the blank is taken from a blank with eight. No cell was tested for whether bonds still join the silica to the hafnia.", "check_against_measurements": "At this dose the method failed its check. With La, Al and Y, mean shifts from the blank were 0.37 V off, where predicting no shift gives 0.29, though the three came out in the measured order. From the stack with no layer, which wasn't the check's zero, they were 0.20 V off. The measured values were interpolated or scaled from other doses, and the other elements and quantities are unchecked at this one. No measured shift was compared for Hg.", "limits": "There is no silicon channel, gate metal or fixed charge, and the layer was put at the interface by hand. The potentials have no explicit long-range electrostatics. PET-MAD's energies favour large dipoles more than r²SCAN's do, so it probably exaggerates differences between layers. The slab's free faces can set its gap. The melt's height is fixed by an assumed volume for each oxide, which the added thickness mostly repeats.", "note": "This is one small glass. Its step scatters from glass to glass by 0.6 to 1.2 V, depending on the layer, so only the mean of many is a prediction. A state's shares are as the DFT code divides it among the atoms, and another division would give other shares.", "zero_of_the_shifts": "The blank only adds HfO₂ to HfO₂, which should shift nothing, yet its vacuum step lies 0.41 ± 0.05 V from that of the stack with no layer, for an unknown cause. So the zero of these shifts is unsure by about that much, and those from the blank were mostly more negative than the measured ones.", "r2SCAN": {"vacuum_step_hafnia_less_silica_eV": 0.517, "slab_gap_eV": 1.0, "highest_filled_state_shares": {"Si": 0.0, "O": 0.84, "Hf": 0.04, "Hg": 0.12}, "lowest_empty_state_shares": {"Si": 0.0, "O": 0.54, "Hf": 0.02, "Hg": 0.44}, "threshold_shift_V": -2.488, "largest_force_left_eV_per_angstrom": 0.116, "dopants": {"Hg": {"effective_coordination_number": 2.49, "oxygen_bond_angstrom": 2.075, "share_of_its_oxygens_on_Si": 0.1, "share_of_its_oxygens_on_Hf": 0.62}}, "Si_O_Si_bridges": 47, "oxygens_on_one_Si": 2, "O_O_bonds": 0}, "structure_from_the_learned_potentials": {"cell_angstrom": [10.5, 10.5, 30.0], "elements": "Si O Si O O Si Si O Si O O O O Si O Si O O O O Si O Si O O Si Si Si O O O O Si O O Si O O O Si O O O Si O Si O O O O O O O Si Si O O O O O O O Si Si Si O Si O O Si O O O Hf O O O Hf Hf O Hf O O O O O O O O O O Hf O O O Hf O O O Hf O O O O O Hf O O O Hf O Hf O Hf Hf O Hf O O O O O Hf Hf O Hf Hf O O O Hf O Hf Hf O O Hf O O O Hf O Hf Hf Hg Hg Hg O O Hg Hg O O Hg O O O O Hg Hg O O O Hg Hg O Hg Hg", "tags": "000011000110111111111010000111101010110101001101010011001110000000001100122111212212122122211111112122112221221221221211122211112212211221222111111111111111111111111111", "positions_angstrom": [[4.75, 7.036, 8.481], [2.42, 5.132, 5.735], [0.911, 1.338, 6.0], [9.968, 1.146, 5.231], [8.353, 0.846, 11.922], [7.311, 5.615, 9.121], [4.015, 5.354, 6.113], [6.361, 6.863, 8.691], [9.177, 10.267, 5.664], [10.144, 8.019, 9.612], [5.696, 0.484, 11.669], [8.077, 5.046, 7.834], [4.712, 4.355, 12.102], [4.276, 0.657, 10.868], [8.555, 5.818, 10.158], [9.475, 8.376, 11.044], [3.112, 4.412, 10.066], [7.918, 8.76, 10.855], [4.537, 0.782, 9.27], [2.102, 8.774, 9.276], [1.74, 4.678, 9.229], [4.184, 5.686, 7.722], [3.006, 8.389, 10.568], [8.884, 2.545, 7.946], [4.571, 6.675, 5.324], [6.017, 2.934, 6.088], [1.333, 4.062, 6.328], [7.002, 1.335, 11.219], [2.163, 7.551, 11.638], [7.313, 5.304, 12.328], [3.483, 9.809, 11.207], [9.097, 10.41, 7.304], [0.508, 3.513, 11.675], [2.568, 8.235, 5.344], [3.581, 2.042, 11.348], [8.727, 3.839, 6.972], [6.462, 3.976, 15.769], [7.044, 1.283, 9.596], [7.56, 3.459, 5.883], [8.838, 5.646, 11.74], [10.188, 4.301, 6.335], [6.807, 2.829, 11.787], [1.618, 2.688, 5.494], [0.97, 7.788, 8.696], [1.427, 6.232, 8.914], [9.853, 0.671, 11.328], [4.386, 8.223, 7.42], [1.982, 3.844, 12.336], [6.209, 0.022, 7.34], [9.818, 0.774, 9.727], [0.701, 8.116, 7.162], [10.209, 9.089, 5.143], [0.574, 3.948, 10.112], [3.366, 3.647, 11.471], [6.171, 10.5, 5.71], [0.667, 1.459, 7.6], [0.235, 1.922, 11.886], [6.297, 4.625, 9.952], [4.225, 7.469, 9.955], [5.818, 1.536, 5.248], [7.659, 10.104, 5.134], [1.819, 3.884, 7.85], [4.148, 8.184, 5.798], [5.887, 1.155, 8.449], [1.2, 8.951, 5.858], [4.926, 4.071, 5.695], [9.696, 1.158, 8.19], [5.078, 9.391, 5.208], [9.802, 4.443, 12.263], [6.25, 4.302, 11.537], [1.77, 10.483, 5.87], [5.759, 2.565, 7.658], [3.928, 9.545, 19.129], [4.314, 2.528, 24.442], [0.314, 9.532, 22.854], [6.725, 4.259, 21.251], [2.703, 0.973, 17.289], [5.335, 9.573, 20.705], [6.98, 7.778, 23.339], [6.703, 2.794, 19.124], [4.317, 6.027, 24.441], [3.171, 0.779, 24.864], [9.478, 0.818, 20.734], [5.613, 7.777, 24.811], [9.169, 6.053, 19.184], [0.316, 6.03, 22.853], [5.564, 9.531, 22.855], [6.696, 6.016, 19.283], [0.361, 4.278, 24.808], [8.09, 2.528, 23.05], [8.092, 6.029, 23.048], [3.617, 6.303, 16.902], [6.702, 7.761, 21.256], [1.542, 2.565, 19.285], [4.233, 4.265, 20.887], [5.298, 6.058, 20.722], [10.388, 9.683, 15.054], [1.46, 0.785, 21.167], [8.42, 4.279, 24.861], [0.056, 6.042, 20.804], [5.562, 2.53, 22.855], [3.172, 7.779, 24.863], [1.419, 9.6, 19.228], [1.462, 7.731, 21.115], [0.311, 2.527, 22.851], [9.566, 2.527, 24.438], [3.17, 4.279, 24.866], [1.322, 5.895, 19.163], [5.612, 4.278, 24.811], [9.568, 9.528, 24.442], [6.632, 0.783, 21.196], [9.565, 6.027, 24.439], [0.364, 0.78, 24.81], [8.025, 4.334, 19.668], [1.729, 4.279, 23.338], [2.842, 9.53, 23.051], [2.717, 0.77, 19.416], [5.564, 6.028, 22.854], [6.601, 9.24, 19.177], [9.239, 9.204, 18.99], [1.489, 4.345, 21.185], [8.422, 0.78, 24.866], [4.316, 9.529, 24.44], [6.979, 0.779, 23.34], [2.856, 4.347, 17.354], [10.494, 9.578, 20.666], [7.978, 7.75, 19.658], [4.09, 2.53, 18.99], [2.839, 2.53, 23.053], [2.843, 6.028, 23.051], [5.435, 2.477, 20.723], [5.612, 0.78, 24.813], [1.729, 0.778, 23.336], [2.7, 7.939, 19.458], [9.414, 7.778, 21.099], [8.091, 9.529, 23.058], [1.731, 7.779, 23.337], [4.162, 0.839, 20.868], [8.422, 7.776, 24.865], [0.363, 7.78, 24.81], [6.978, 4.279, 23.337], [9.431, 4.32, 21.136], [2.754, 4.24, 19.522], [0.042, 2.541, 20.673], [5.983, 5.796, 14.734], [1.433, 10.335, 16.31], [0.27, 5.826, 17.376], [5.321, 7.264, 16.702], [10.14, 2.253, 15.823], [8.703, 0.002, 15.953], [6.62, 8.183, 12.282], [4.195, 7.788, 20.908], [6.93, 0.519, 16.767], [5.957, 9.167, 16.824], [9.348, 2.959, 18.996], [9.796, 5.76, 15.569], [3.88, 6.074, 19.052], [5.401, 7.471, 13.661], [10.093, 7.676, 15.141], [7.956, 0.779, 19.05], [3.26, 5.82, 15.01], [9.502, 7.089, 12.142], [2.377, 7.688, 17.374], [8.419, 3.308, 15.86], [5.224, 3.072, 17.269], [10.301, 9.655, 11.706], [2.806, 6.755, 13.344], [1.321, 3.115, 16.636]]}, "structure_after_r2SCAN": {"cell_angstrom": [10.5, 10.5, 30.0], "elements": "Si O Si O O Si Si O Si O O O O Si O Si O O O O Si O Si O O Si Si Si O O O O Si O O Si O O O Si O O O Si O Si O O O O O O O Si Si O O O O O O O Si Si Si O Si O O Si O O O Hf O O O Hf Hf O Hf O O O O O O O O O O Hf O O O Hf O O O Hf O O O O O Hf O O O Hf O Hf O Hf Hf O Hf O O O O O Hf Hf O Hf Hf O O O Hf O Hf Hf O O Hf O O O Hf O Hf Hf Hg Hg Hg O O Hg Hg O O Hg O O O O Hg Hg O O O Hg Hg O Hg Hg", "tags": "000011000110111111111010000111101010110101001101010011001110000000001100122111212212122122211111112122112221221221221211122211112212211221222111111111111111111111111111", "positions_angstrom": [[4.75, 7.036, 8.481], [2.42, 5.132, 5.735], [0.911, 1.338, 6.0], [9.968, 1.146, 5.231], [8.312, 0.868, 11.913], [7.308, 5.614, 9.128], [4.015, 5.354, 6.113], [6.361, 6.863, 8.691], [9.177, 10.267, 5.664], [10.161, 8.042, 9.619], [5.658, 0.545, 11.665], [8.077, 5.046, 7.834], [4.678, 4.379, 12.106], [4.243, 0.695, 10.854], [8.538, 5.826, 10.169], [9.47, 8.399, 11.04], [3.087, 4.444, 10.07], [7.92, 8.777, 10.795], [4.529, 0.797, 9.258], [2.122, 8.802, 9.188], [1.72, 4.684, 9.228], [4.184, 5.686, 7.722], [2.987, 8.432, 10.507], [8.884, 2.545, 7.946], [4.571, 6.675, 5.324], [6.017, 2.934, 6.088], [1.333, 4.062, 6.328], [6.972, 1.388, 11.221], [2.055, 7.595, 11.49], [7.26, 5.378, 12.344], [3.45, 9.84, 11.175], [9.097, 10.41, 7.304], [0.468, 3.553, 11.68], [2.568, 8.235, 5.344], [3.537, 2.076, 11.322], [8.727, 3.839, 6.972], [5.76, 4.871, 16.15], [7.032, 1.309, 9.598], [7.56, 3.459, 5.883], [8.79, 5.692, 11.767], [10.188, 4.301, 6.335], [6.794, 2.881, 11.787], [1.618, 2.688, 5.494], [0.97, 7.788, 8.696], [1.413, 6.232, 8.889], [9.817, 0.701, 11.338], [4.386, 8.223, 7.42], [1.945, 3.874, 12.337], [6.209, 0.022, 7.34], [9.81, 0.788, 9.73], [0.701, 8.116, 7.162], [10.209, 9.089, 5.143], [0.55, 3.965, 10.109], [3.332, 3.683, 11.478], [6.171, 10.5, 5.71], [0.667, 1.459, 7.6], [0.186, 1.963, 11.89], [6.275, 4.652, 9.966], [4.216, 7.492, 9.944], [5.818, 1.536, 5.248], [7.659, 10.104, 5.134], [1.819, 3.884, 7.85], [4.148, 8.184, 5.798], [5.887, 1.155, 8.449], [1.2, 8.951, 5.858], [4.926, 4.071, 5.695], [9.696, 1.158, 8.19], [5.078, 9.391, 5.208], [9.769, 4.489, 12.26], [6.222, 4.358, 11.562], [1.77, 10.483, 5.87], [5.759, 2.565, 7.658], [2.88, 10.521, 19.106], [3.261, 3.533, 24.405], [-0.74, 10.537, 22.817], [5.68, 5.268, 21.191], [1.74, 1.91, 17.26], [4.288, 10.548, 20.67], [5.927, 8.783, 23.302], [5.78, 3.715, 19.138], [3.263, 7.032, 24.404], [2.118, 1.784, 24.827], [8.459, 1.874, 20.651], [4.56, 8.782, 24.775], [8.168, 7.097, 19.14], [-0.737, 7.035, 22.817], [4.511, 10.536, 22.818], [5.687, 7.017, 19.238], [-0.692, 5.283, 24.772], [7.037, 3.533, 23.014], [7.039, 7.034, 23.012], [2.73, 7.22, 16.912], [5.652, 8.766, 21.206], [0.553, 3.545, 19.266], [3.198, 5.251, 20.848], [4.285, 7.039, 20.696], [9.617, 10.377, 14.996], [0.421, 1.752, 21.116], [7.367, 5.283, 24.825], [-0.977, 7.074, 20.779], [4.508, 3.534, 22.818], [2.119, 8.784, 24.826], [0.375, 10.564, 19.159], [0.426, 8.733, 21.066], [-0.742, 3.532, 22.814], [8.512, 3.532, 24.401], [2.116, 5.284, 24.83], [0.338, 6.933, 19.144], [4.558, 5.282, 24.774], [8.515, 10.532, 24.405], [5.594, 1.755, 21.154], [8.512, 7.032, 24.402], [-0.689, 1.784, 24.774], [7.01, 5.361, 19.617], [0.676, 5.284, 23.301], [1.789, 10.534, 23.015], [1.692, 1.736, 19.398], [4.511, 7.033, 22.817], [5.527, 10.198, 19.106], [8.173, 10.258, 18.941], [0.435, 5.354, 21.135], [7.369, 1.785, 24.829], [3.263, 10.534, 24.404], [5.926, 1.783, 23.303], [1.78, 5.332, 17.365], [9.466, 10.614, 20.632], [6.944, 8.764, 19.628], [3.094, 3.509, 18.953], [1.786, 3.534, 23.016], [1.79, 7.032, 23.015], [4.434, 3.449, 20.713], [4.559, 1.785, 24.776], [0.675, 1.783, 23.3], [1.661, 8.907, 19.402], [8.377, 8.816, 21.053], [7.038, 10.534, 23.021], [0.677, 8.783, 23.3], [3.126, 1.84, 20.832], [7.368, 8.781, 24.828], [-0.69, 8.785, 24.773], [5.925, 5.283, 23.3], [8.376, 5.334, 21.093], [1.719, 5.237, 19.513], [-0.986, 3.575, 20.622], [5.494, 6.454, 14.863], [0.581, 11.133, 16.305], [-0.749, 6.639, 17.392], [4.401, 8.189, 16.536], [9.31, 2.919, 15.881], [7.908, 0.707, 15.844], [6.544, 8.325, 12.186], [3.137, 8.746, 20.85], [6.136, 1.339, 16.557], [5.12, 10.041, 16.7], [8.437, 4.132, 18.856], [8.824, 6.51, 15.535], [2.924, 7.04, 18.976], [5.132, 7.892, 13.482], [9.24, 8.4, 15.133], [6.911, 1.736, 18.98], [2.784, 6.3, 15.101], [9.467, 7.132, 12.137], [1.447, 8.609, 17.232], [7.608, 3.966, 16.162], [4.234, 4.001, 17.301], [10.268, 9.687, 11.719], [2.481, 7.012, 13.328], [0.4, 3.965, 16.644]]}, "run_times": ["melt and quench of 2 cells with the learned potential PET-MAD, 64 runs (168 atoms): 2,185 to 7,542 s each on 4 vCPUs (AMD EPYC, Intel Xeon).", "r²SCAN relaxation, 117 runs (168 atoms): 182 to 1,627 s each on 16 vCPUs (AMD EPYC, Intel Xeon).", "HSE06 single point, 3 runs (168 atoms): 560 to 1,955 s each on 16 vCPUs (AMD EPYC, Intel Xeon)."]}